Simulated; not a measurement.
{"formula": "CuFeAsO6", "space_group": "C2/c", "property": "magnetic ground state among collinear orders", "method": {"name": "r²SCAN+U (U = 2.5 eV on Fe)", "program": "dft", "known_error": "On oxides and halides with a U in our tests, it told rightly whether a magnet has a net moment or is an antiferromagnet in 158 of 184, missed measured ordered moments by 0.3 μB on average, and gave an order to 10 of 11 that really have none. Its competing phases and elements may have used any of our builds. Put on one zero, their energies agreed within 0.13 meV per atom in nine of ten, but about one magnetic run in fifty ended in another state."}, "notes": ["The moments are spins alone, and a site's is that within a sphere whose radius is about 0.4 of its atom's shortest bond.", "A label such as O2 counts that element's sites, in the structure's order.", "r²SCAN binds monovalent Cu in oxides too weakly against divalent Cu and the metal, by about 0.1 eV for each Cu atom in our test against measurement. So it makes Cu₂O unstable against CuO and Cu, though the real one is stable."], "caution": "Some of these results are doubtful; see the notes after them.", "structure": {"cell": {"a": 4.893, "b": 8.159, "c": 8.883, "beta": 96.01}, "sites": [["Cu", "4a", 0, 0, 0], ["Fe", "4e", 0, 0.3303, 0.25], ["As", "4e", 0, 0.663, 0.25], ["O", "8f", 0.117, 0.4958, 0.1374], ["O", "8f", 0.1599, 0.185, 0.6351], ["O", "8f", 0.1684, 0.172, 0.1348]], "relaxed_in": "r²SCAN+U (U = 2.5 eV on Fe)", "starting_structure": "a calculated one from the Alexandria database"}, "values": {"magnetic_order": "antiferromagnetic", "kind_of_order_is_decided_in_this_method": false, "net_moment_μB_per_formula_unit": 0.0, "site_moments_μB": {"Cu": [0.7, -0.7], "Fe": [2.65, -2.65], "O2": [0.04, -0.04], "O3": [0.05, -0.05]}, "list_of_orders_from_another_structure_or_filling": [{"order": "Cu opposed to Fe (spins opposed in all of the Cu–Fe pairs at 3.52 Å, none of the Cu–Cu pairs at 4.37 Å and none at 4.78 Å)", "energy_meV_per_magnetic_atom": -63}, {"order": "spins opposed in half of the Cu–Fe pairs at 3.52 Å, none of the Cu–Cu pairs at 4.37 Å and none at 4.78 Å", "energy_meV_per_magnetic_atom": -35}, {"order": "spins opposed in half of the Cu–Fe pairs at 3.52 Å, all of the Cu–Cu pairs at 4.37 Å and none at 4.78 Å", "energy_meV_per_magnetic_atom": -12.1}, {"order": "the ground state's order (spins opposed in 2/3 of the Cu–Fe pairs at 3.52 Å, none of the Cu–Cu pairs at 4.37 Å and 2/3 at 4.78 Å)", "energy_meV_per_magnetic_atom": -7.4}, {"order": "parallel spins", "energy_meV_per_magnetic_atom": 0}]}, "ground_state": {"method": "r²SCAN+U", "program": "dft", "energy_above_hull_meV_per_atom": 137}, "notes_on_the_results": {"notes": ["By their coarse meshes of k-points, the list's energies can be several meV off.", "The crystal's relaxation began in space group P-31c with 18 atoms in the primitive cell, and didn't keep that symmetry.", "The magnetic order is undecided, since the order that was lowest in rougher runs has no final run on this structure. The values are for the lowest that has one. Spins are opposed in all of the Cu–Fe pairs at 3.42 Å and in none at 3.49 Å. The spins form alternating (100) layers, 2.4 Å apart.", "This is the lowest state found from 19 collinear starts. The list's distances and energies, per Cu or Fe atom, are from rougher runs with fewer k-points, on the structure to which parallel spins first relaxed. With the two compared states relaxed and with the full k-points, this state lies 15.4 meV per Cu or Fe atom below parallel spins. The order that is lowest in the list ends 3.9 meV per Cu or Fe atom above this one. It seems to lack the change of structure that this one has. So that difference may be no coupling of the spins, and the pattern of the opposed spins is in doubt. The list leaves out further states, from −11.7 up.", "The starting structure's symmetry leaves electrons in a partly filled degenerate level, which this order's lower symmetry splits. Parallel spins weren't found with the same distortion, so the small difference between the two may hold more than a coupling of the spins.", "The list is from before parallel spins gained 66 meV per Cu or Fe atom, so its differences hold much of that gain, and aren't couplings of the spins.", "The crystal has moments on Cu, which has no U, and in our tests on such compounds the gap in r²SCAN+U was typically a third of HSE06's."]}}